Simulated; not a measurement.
{"formula": "TlI3", "space_group": "Pnma", "property": "electric field gradients and quadrupole couplings", "method": {"name": "r²SCAN+rVV10", "program": "dft", "known_error": "In our tests on 74 crystals, 83 quadrupole couplings of various elements lay typically 10% from the measured ones, and within 25% four times in five, though small ones can be far off."}, "notes": ["The gradients are for atoms at rest. Vzz is the tensor's principal value of largest size. A coupling is the size of eQVzz/h, for the isotope's tabulated quadrupole moment Q (Stone, IAEA, INDC(NDS)-0833, 2021). A site's number counts its element's sites in the structure's order.", "Spin–orbit coupling is left out, which can move the gradients at and beside Tl and I. In our tests it moved some heavy elements' by next to nothing, and Bi's in Bi₂Se₃ by over half.", "We haven't compared a gradient at Tl with measurement, so the known error doesn't cover it.", "The remaining notes are on the crystal's structure and ground state.", "The gap of a halide in r²SCAN+rVV10 is typically 25 to 35% too narrow, by our tests.", "With spin–orbit coupling a gap in r²SCAN+rVV10 is usually too narrow, so it needn't be nearer the real one than the gap without."], "values": {"sites": {"Tl": {"Vzz_1e21_V_per_m2": 2.25, "asymmetry": 0.4}, "I1": {"Vzz_1e21_V_per_m2": 134, "asymmetry": 0.03, "Vzz_axis": "towards a neighbouring I", "isotope": "127I", "quadrupole_coupling_size_MHz": 2222, "highest_NQR_line_MHz": 667}, "I2": {"Vzz_1e21_V_per_m2": 45.3, "asymmetry": 0.15, "Vzz_axis": "towards a neighbouring I", "isotope": "127I", "quadrupole_coupling_size_MHz": 754, "highest_NQR_line_MHz": 225}, "I3": {"Vzz_1e21_V_per_m2": 81.2, "asymmetry": 0.16, "Vzz_axis": "towards a neighbouring I", "isotope": "127I", "quadrupole_coupling_size_MHz": 1351, "highest_NQR_line_MHz": 403}}}, "structure": {"cell": {"a": 10.451, "b": 6.35, "c": 9.499}, "sites": [["Tl", "4c", 0.1682, 0.25, 0.0251], ["I", "4c", 0.1239, 0.25, 0.5421], ["I", "4c", 0.3497, 0.25, 0.3423], ["I", "4c", 0.4153, 0.25, 0.7633]], "relaxed_in": "r²SCAN+rVV10", "starting_structure": "a calculated one from the Materials Project"}, "ground_state": {"method": "r²SCAN+rVV10", "program": "dft", "energy_above_hull_meV_per_atom": 0, "magnetic_order": "none"}, "notes_on_the_results": {"notes": ["By Löwdin's projections, I1's p orbital along the axis of Vzz holds 1.10 electrons, and the two across it 1.92 each on average; I2's p orbital along the axis of Vzz holds 1.55 electrons, and the two across it 1.82 each on average; I3's p orbital along the axis of Vzz holds 1.35 electrons, and the two across it 1.87 each on average. These counts move charge from anions to cations, so they compare only between sites with like neighbours, and to about 0.03 electron. In our tests such counts followed large changes of a gradient, but not always those of about 10%."]}, "run_times": {"this_property": ["r²SCAN+rVV10 single point with electric field gradients (16 atoms, 60 k-points): 15 s on 16 vCPUs (AMD EPYC).", "r²SCAN+rVV10 single point (16 atoms, 60 k-points): 22 s on 16 vCPUs (AMD EPYC).", "Together these used 9.9 vCPU-minutes."]}}